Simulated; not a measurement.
{"formula": "Mn2FeCo2IrAl2", "space_group": "P-4m2", "property": "Bader charges", "method": {"name": "r²SCAN, with Bader's analysis of the density", "program": "our DFT code", "known_error": "In our tests on over 100 crystals, our DFT code's and VASP's mean charges of an element differed by 0.01 e in the median, and by about 0.3 e at most, in perchlorates, where our DFT code's match a calculation with all the electrons."}, "notes": ["Sites are numbered by element in the order of the structure's list, and are given only where an element's atoms differ by 0.05 e or more.", "A Bader charge is not an oxidation state: in a salt it's usually smaller, and in an alloy it also counts how the atoms share the space.", "Our own script averages the atoms' charges, and gives any maximum of the density on a bond between two like atoms of a non-metal or metalloid to those atoms.", "Electrons between the atoms, as in an electride, count as an atom's unless the density has a maximum there.", "The values leave out spin–orbit coupling.", "The remaining notes are on the crystal's structure and ground state.", "r²SCAN puts the magnetic metals Cr, Fe and Co too low in energy beside many of their compounds, so one that has been made can seem unstable, most of all where that element is among its competing phases.", "r²SCAN can give a metal moments that are too large, or that the real one lacks, and can choose the wrong order."], "structure": {"cell": {"a": 4.12, "c": 5.847}, "sites": [["Mn", "2g", 0, 0.5, 0.2414], ["Fe", "1a", 0, 0, 0], ["Co", "1b", 0.5, 0.5, 0], ["Co", "1d", 0, 0, 0.5], ["Ir", "1c", 0.5, 0.5, 0.5], ["Al", "2g", 0, 0.5, 0.7498]], "relaxed_in": "r²SCAN", "starting_structure": "a calculated one from the Open Quantum Materials Database"}, "values": {"mean_charges_e": {"Mn": 0.56, "Fe": -1.06, "Co": -0.69, "Ir": -2.46, "Al": 1.89}, "charges_of_unlike_sites_e": {"Co1": -0.79, "Co2": -0.6}, "mean_basin_volumes_Å3": {"Mn": 10.5, "Fe": 16.0, "Co": 14.0, "Ir": 23.0, "Al": 5.7}}, "ground_state": {"method": "r²SCAN", "program": "our DFT code", "energy_above_hull_meV_per_atom": 129, "magnetic_order": "ferrimagnetic"}, "run_times": {"this_property": ["Our DFT code, r²SCAN single point with Bader charges (8 atoms, 864 k-points, spin-polarised): 78 s on 4 vCPUs (AMD EPYC)."]}}